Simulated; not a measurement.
{"formula": "Ni3SiP", "space_group": "Pmc2_1", "property": "Bader charges", "method": {"name": "r²SCAN, with Bader's analysis of the density", "program": "our DFT code", "known_error": "In our tests on over 100 crystals, our DFT code's and VASP's mean charges of an element differed by 0.01 e in the median, and by about 0.3 e at most, in perchlorates, where our DFT code's match a calculation with all the electrons."}, "notes": ["Sites are numbered by element in the order of the structure's list, and are given only where an element's atoms differ by 0.05 e or more.", "A Bader charge is not an oxidation state: in a salt it's usually smaller, and in an alloy it also counts how the atoms share the space.", "Our own script averages the atoms' charges, and gives any maximum of the density on a bond between two like atoms of a non-metal or metalloid to those atoms.", "Electrons between the atoms, as in an electride, count as an atom's unless the density has a maximum there."], "structure": {"cell": {"a": 3.673, "b": 6.583, "c": 5.187}, "sites": [["Ni", "2a", 0, 0.0728, 0], ["Ni", "2a", 0, 0.3077, 0.391], ["Ni", "2b", 0.5, 0.2021, 0.6994], ["Si", "2b", 0.5, 0.1399, 0.2584], ["P", "2a", 0, 0.3719, 0.7981]], "relaxed_in": "r²SCAN", "starting_structure": "a calculated one from the Alexandria database"}, "values": {"mean_charges_e": {"Ni": -0.13, "Si": 0.55, "P": -0.16}, "charges_of_unlike_sites_e": {"Ni1": -0.11, "Ni2": -0.16, "Ni3": -0.12}, "mean_basin_volumes_Å3": {"Ni": 11.5, "Si": 12.0, "P": 16.2}}, "ground_state": {"method": "r²SCAN", "program": "our DFT code", "energy_above_hull_meV_per_atom": 90, "magnetic_order": "none"}, "run_times": {"this_property": ["Our DFT code, r²SCAN single point with Bader charges (10 atoms, 700 k-points): 1.7 min on 4 vCPUs (Intel Xeon)."]}}